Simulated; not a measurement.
{"what": "The passage of one Cu atom through monolayer 1T-HfS₂ with no defect.", "series": ["Metals through monolayer 1T-HfS₂ with no defect (the metal changes)", "Cu through openings in monolayer 1T-HfS₂ (the opening changes)", "Cu through sheets with no defect (the sheet changes)"], "method": "Plane-wave PAW DFT in our DFT code, with a smooth cutoff about 450 eV, Gaussian smearing of 0.01 eV, a dipole correction and a search for lower electronic states at each minimum and top. Structures, and every value that names no other method, are from r²SCAN+rVV10 on Γ alone, at its own lattice constant. The values of HSE06+rVV10, rev-vdW-DF2, RPBE are single points at those structures, and not their own minima or saddles. HSE06's rVV10 has our DFT code's own fitted damping. RPBE has no dispersion. Each value under energies includes the change that r²SCAN+rVV10 gave on a Γ-centred 3×3 k-mesh. The periodic cell is neutral, with one guest, and the sheet free-standing, with no substrate, metal film or field. Energies are static, with no zero-point or thermal terms, and with collinear spin and no spin–orbit coupling.", "search": "The learned potential PET-MAD-S 1.6 proposed the structures: it dropped the atom on up to ten spots of each face (or of one, where they're alike) and put it at 16 random places in the sheet, all within 2.4 Å of the cell's middle, and relaxed 11 ways through, of which 1 had its minima relaxed in DFT. The minima and tops given here were then relaxed in r²SCAN+rVV10, with every atom free and the cell fixed, the tops by a climbing elastic band. The atom was also dropped on any of the usual sites that those lacked in r²SCAN+rVV10 itself. The path is the lowest over all those hops, which may be joined through copies by symmetry. Hops that looked far lower than the highest weren't climbed. No path was tried on which the atom stays behind in place of one of the sheet's, so a lower route may exist.", "lab_check": "The barriers are unchecked, as we found no measured one for a metal's passage through a known opening. Against related measurements, mostly on supported sheets or bulk crystals, r²SCAN+rVV10 missed two of our marks. Taking a top under the free atom's energy plus 0.3 eV as passable, it gave 4 of 5 reported outcomes (3 of them inferred with DFT's help), but not the only one that was blocked, Au at bilayer silica. For K on graphene it gave a binding 46% (0.46 eV) stronger, and a height just over 7% lower, than those on graphite, against marks of 25% and 7%. It met our marks on 6 bond lengths in graphene's holes (1.2% off on average; 4 are EXAFS fits of N-doped carbon powders) and on adatoms' sites and magnetism (5 of 6 right, but not Co's site).", "known_errors": "The search can miss a lower path or minimum. A second one, with other random starts and twice the effort, moved 5 of 58 random cases' barriers by over 0.1 eV: one down by 0.4 eV (53%), and four up by 8 to 14%. Another learned potential led DFT to a barrier over 0.1 eV lower in 2 of 27 (by 4 to 5%), and to such a deeper minimum in 1 of 28 (by 7% of its binding). Cells about twice as large moved 10 barriers by 0.05 eV on average (1.5% of their mean, but 45% of the smallest), and their binding energies by up to 7%, though the cases that depend most on the k-mesh weren't among them. In 4 cases VASP, on the same structures, differed by up to 0.02 eV in the barrier (at most 8%) and up to 0.13 eV in the binding energy (29% of that one).", "definitions": "A minimum counts if the guest has pulled none of the sheet's atoms from its place, or else only where no other was found. A landing is the lowest such one that an atom dropped from that side relaxed into, which can lie within the sheet, or at which the proposed paths stopped at over 1.9 Å from the middle on that side, if the way from there has the same top. A barrier is the path's top over that landing, so it leaves out the energy to get away again afterwards. The binding energy is the free atom's and the empty sheet's, less that of the deepest minimum that counts, which needn't lie on the path. A height is over the sheet's middle plane, as that lies about the atom. The solid metal is fcc Cu.", "doubts": ["Some of these results are doubtful; see the notes after them."], "empty_sheet": {"cell": "Hf16S32", "unstrained_lattice_constant_A": 3.633, "faces_are_alike": true, "widest_straight_channel_radius_to_the_nuclei_A": 1.21, "cell_moment_muB": {"r²SCAN+rVV10": 0.0, "HSE06+rVV10": 0.0, "rev-vdW-DF2": 0.0, "RPBE": 0.0}, "highest_filled_and_lowest_empty_level_from_the_upper_vacuum_eV": {"r²SCAN+rVV10": [-6.69, -5.09], "HSE06+rVV10": [-7.04, -4.94]}}, "free_atom_moment_muB": {"r²SCAN+rVV10": 1.0, "HSE06+rVV10": 1.0, "rev-vdW-DF2": 1.0, "RPBE": 1.0}, "energies": {"barrier_from_above_eV": {"r²SCAN+rVV10": 2.74, "HSE06+rVV10": 2.79, "rev-vdW-DF2": 2.46, "RPBE": 2.6}, "binding_energy_eV": {"r²SCAN+rVV10": 2.89, "HSE06+rVV10": 2.4, "rev-vdW-DF2": 2.53, "RPBE": 1.96}, "top_over_the_free_atom_eV": {"r²SCAN+rVV10": -0.15, "HSE06+rVV10": 0.39, "rev-vdW-DF2": -0.07, "RPBE": 0.63}, "deepest_minimum_over_the_solid_metal_eV": {"r²SCAN+rVV10": 1.24}, "top_over_the_solid_metal_eV": {"r²SCAN+rVV10": 3.99}}, "agreement": {"barrier_from_above": "The 4 functionals span 0.33 eV (12% of r²SCAN+rVV10's value), and agree on the sign.", "binding_energy": "The 4 functionals span 0.93 eV (32% of r²SCAN+rVV10's value), and agree on the sign.", "top_over_the_free_atom": "The 4 functionals span 0.78 eV (520% of r²SCAN+rVV10's value), and differ in sign."}, "rates": {"about": "log₁₀ of the passages a second of an atom at the upper landing, by Arrhenius's law with an assumed, and not calculated, attempt frequency of 10¹³ per second. It leaves out getting away on the far side, and the atom's leaving by easier ways.", "at_100_C": {"r²SCAN+rVV10": -24.0, "HSE06+rVV10": -24.7, "rev-vdW-DF2": -20.2, "RPBE": -22.1, "spread_in_decades": 4.5}, "at_400_C": {"r²SCAN+rVV10": -7.5, "HSE06+rVV10": -7.9, "rev-vdW-DF2": -5.4, "RPBE": -6.5, "spread_in_decades": 2.5}}, "landing_from_above": {"height_A": 1.93, "nearest_neighbours_A": {"S": [2.2, 2.2, 2.2], "Hf": [2.91, 2.91, 2.91]}, "guest_hirshfeld_moment_muB": 0.02, "guest_bader_charge_e": 0.48, "largest_move_of_a_sheet_atom_A": 0.08, "cell_moment_muB": {"r²SCAN+rVV10": 1.0, "HSE06+rVV10": 1.0, "rev-vdW-DF2": 1.0, "RPBE": 1.0}, "about_the_moments": "On the finer k-mesh r²SCAN+rVV10 gives the cell 0.78 μB, so these moments, and the splitting of any levels, come partly from the coarser one.", "highest_filled_and_lowest_empty_level_from_the_upper_vacuum_eV": {"r²SCAN+rVV10": [-5.06, -4.93], "HSE06+rVV10": [-5.09, -4.78]}}, "top_of_the_path": {"height_A": -0.38, "nearest_neighbours_A": {"S": [2.12, 2.41, 2.41], "Hf": [2.45, 2.65, 2.65]}, "guest_hirshfeld_moment_muB": 0.01, "guest_bader_charge_e": 0.29, "sheet_bonds_opened": ["Hf–S from 2.54 to 4.52 Å"], "largest_move_of_a_sheet_atom_A": 1.02, "cell_moment_muB": {"r²SCAN+rVV10": 1.0, "HSE06+rVV10": 1.0, "rev-vdW-DF2": 1.0, "RPBE": 1.0}, "about_the_moments": "On the finer k-mesh r²SCAN+rVV10 gives the cell 0.69 μB, so these moments, and the splitting of any levels, come partly from the coarser one.", "highest_filled_and_lowest_empty_level_from_the_upper_vacuum_eV": {"r²SCAN+rVV10": [-5.13, -5.0], "HSE06+rVV10": [-5.16, -4.85]}, "energy_of_bending_the_sheet_alone_eV": 2.61}, "path": {"about": "From above to below, in r²SCAN+rVV10, without the finer mesh. Energies count from the landing from above, and the images' include the smearing's entropy.", "steps": [{"minimum_eV": 0.0, "height_A": 1.93, "nearest_neighbours_A": {"S": [2.2, 2.2, 2.2], "Hf": [2.91, 2.91, 2.91]}}, {"hop": "climbed", "top_eV": 2.46, "images_height_A": [1.93, 1.55, 1.0, -0.38, -1.13, -1.93, -2.46, -2.34, -1.93], "images_eV": [0.0, 0.42, 1.3, 2.46, 1.73, 0.72, 0.31, 0.53, 0.0], "images_cell_moment_muB": [1.0, 1.0, 1.0, 1.0, 1.0, 1.0, 1.0, 1.0, 1.0], "its_dips_relaxed": [{"minimum_eV": 0.3, "height_A": -2.47, "nearest_neighbours_A": {"S": [2.24, 2.25, 2.25], "Hf": [2.62]}}]}, {"minimum_eV": 0.0, "height_A": -1.93, "nearest_neighbours_A": {"S": [2.2, 2.2, 2.2], "Hf": [2.91, 2.91, 2.91]}}]}, "structures": {"about": "Cartesian positions in Å, from r²SCAN+rVV10, of the guest and of 24 of the sheet's atoms about its way.", "cell": [[14.533, 0.0, 0.0], [-7.267, 12.586, 0.0], [0.0, 0.0, 17.0]], "empty": ["Hf -0.91 1.57 0.00", "S 0.91 0.52 1.44", "S -0.91 -0.52 -1.44", "Hf -2.73 4.72 0.00", "S -0.91 3.67 1.44", "S -2.72 2.62 -1.44", "Hf 0.91 -1.57 0.00", "S 2.73 -2.62 1.44", "S 0.91 -3.67 -1.44", "Hf 2.72 1.57 0.00", "S 4.54 0.53 1.44", "S 2.73 -0.52 -1.44", "Hf 0.91 4.72 0.00", "S 2.72 3.67 1.44", "S 0.91 2.62 -1.44", "Hf 4.54 -1.57 0.00", "S -4.54 -2.62 1.44", "Hf -4.54 1.57 0.00", "S -2.73 0.53 1.44", "S -4.54 -0.52 -1.44", "Hf -0.91 -4.72 0.00", "Hf -2.72 -1.57 0.00", "S -0.91 -2.62 1.44", "S -2.72 -3.67 -1.44"], "landing_from_above": ["Cu -0.91 -0.52 1.93", "Hf -0.91 1.62 -0.04", "S 0.96 0.55 1.49", "S -0.91 -0.52 -1.44", "Hf -2.73 4.73 0.00", "S -0.91 3.66 1.45", "S -2.73 2.62 -1.44", "Hf 0.94 -1.60 -0.05", "S 2.72 -2.62 1.45", "S 0.90 -3.68 -1.44", "Hf 2.75 1.59 -0.02", "S 4.54 0.52 1.44", "S 2.73 -0.52 -1.44", "Hf 0.91 4.73 0.00", "S 2.72 3.67 1.44", "S 0.91 2.62 -1.44", "Hf 4.55 -1.57 0.00", "S -4.53 -2.62 1.45", "Hf -4.57 1.59 -0.02", "S -2.78 0.55 1.49", "S -4.54 -0.52 -1.44", "Hf -0.91 -4.76 -0.02", "Hf -2.76 -1.59 -0.04", "S -0.91 -2.68 1.49", "S -2.72 -3.68 -1.44"], "top_of_the_path": ["Cu -0.91 0.14 -0.51", "Hf -0.91 2.21 0.79", "S 0.76 0.36 1.22", "S -0.91 -1.22 -2.14", "Hf -2.80 4.91 0.21", "S -0.91 4.20 2.01", "S -2.51 2.74 -1.07", "Hf 0.91 -1.79 -0.44", "S 2.64 -2.58 1.29", "S 0.96 -3.96 -1.62", "Hf 2.70 1.58 0.00", "S 4.50 0.50 1.41", "S 2.74 -0.44 -1.55", "Hf 0.99 4.91 0.21", "S 2.75 3.63 1.55", "S 0.69 2.74 -1.07", "Hf 4.52 -1.56 -0.10", "S -4.46 -2.58 1.29", "Hf -4.51 1.58 0.00", "S -2.58 0.36 1.22", "S -4.55 -0.44 -1.55", "Hf -0.91 -4.84 -0.07", "Hf -2.72 -1.79 -0.44", "S -0.91 -2.64 1.14", "S -2.78 -3.96 -1.62"]}, "notes_on_the_results": {"doubts": ["The finer k-mesh moved r²SCAN+rVV10's barrier from 2.46 to 2.74 eV, so it probably depends on the cell's size too. On that mesh the guest leaves a band partly filled, which at this coverage costs an energy that a lone atom wouldn't pay."]}, "run_times": ["relaxation with r²SCAN+rVV10 in our DFT code (3 atoms): 8 s on 8 vCPUs (AMD EPYC).", "starting structures, relaxed by the learned potential PET-MAD-S 1.6 (48 atoms): 26 s on 4 vCPUs (AMD EPYC).", "r²SCAN+rVV10 relaxations in our DFT code, with searches for lower electronic states, 7 runs (48 to 49 atoms): 41 to 114 s each on 16 vCPUs (AMD EPYC).", "a search for resting places and paths, by the learned potential PET-MAD-S 1.6 (49 atoms): 537 s on 8 vCPUs (AMD EPYC).", "r²SCAN+rVV10 climbing elastic band in our DFT code, with a search for lower electronic states at its top (49 atoms): 519 s on 16 vCPUs (AMD EPYC).", "single points in our DFT code, with searches for lower electronic states, by r²SCAN+rVV10, rev-vdW-DF2, RPBE, 4 runs (1 to 49 atoms): 31 to 359 s each on 16 vCPUs (AMD EPYC).", "HSE06+rVV10 single point in our DFT code, started from r²SCAN+rVV10's, with searches for lower electronic states, 4 runs (1 to 49 atoms): 22 to 34 s each on one H200.", "single points in our DFT code, with searches for lower electronic states, by r²SCAN+rVV10 (48 atoms): 45 s on 16 vCPUs (AMD EPYC).", "r²SCAN+rVV10 relaxation of the solid metal in our DFT code (1 atoms): 8 s on 8 vCPUs (AMD EPYC)."]}